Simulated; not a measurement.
{"material": "GaN with Mg on 16.7% of the cation sites and Ta on 8.33% of the cation sites, stress-free", "wanted": "its permittivity, stiffness and piezoelectric constants", "series": ["GaN with 8 Mg on cation sites and 4 X on cation sites, in a cell of 48 formula units, stress-free: the element X changes", "GaN with 2n Mg on cation sites and n Ta on cation sites, in a cell of 48 formula units, stress-free: the number n changes", "GaN with 8 X on cation sites and 4 Ta on cation sites, in a cell of 48 formula units, stress-free: the element X changes"], "method": "Plane-wave PAW DFT in our DFT code, at 0 K, in a neutral periodic cell of 48 formula units, Ga36Mg8Ta4N48, with a smooth cutoff centred at 570 eV (510 in HSE06). Structures were searched with the learned potential PET-MAD, and relaxed on the forces of r²SCAN+rVV10. The cations are in one fixed quasi-random arrangement. The cell's a and c are relaxed, and it keeps its hexagonal shape. Values in r²SCAN, PBEsol, LDA and HSE06 are each relaxed again in that functional, on its own lattice. Gaps are between the last filled and the first empty level on four k-points that include Γ, after a search for lower electronic states. Optical permittivities and Born charges are by perturbation theory, on k-points that our DFT code refines. The ions' harmonic response, the stiffness and the Berry phases are by finite differences on a shifted 2×2×2 k-mesh, and in HSE06 on those four points.", "definitions": "Permittivities are relative and at fixed strain, stiffnesses are at fixed field, and piezoelectric constants are the proper ones. All are those of one domain, with no part from moving walls, hopping defects or a change of phase. Axis 3 is c, from a cation to the anion that it bonds along c, and the tensors are averaged about it. d33f = e33/C33 and e31f = e31 − e33·C13/C33 are a clamped film's, kt² = e33²/(e33² + ε₀·ε33·C33), and the sound speed is the longitudinal one at open circuit. The effective polar frequency is that at which one vibration with all the Born charges' strength would give the ions' part of the permittivity. The shifts are means along axis 3, for a field or a strain along it, and linearity is tested only there. Coordinations are Hoppe's effective ones.", "known_errors": ["Mean errors of r²SCAN+rVV10 against measurements at room temperature, with marks that were set beforehand: undoped wurtzites' stiffness, 5% on 15 values (mark 10%); undoped wurtzites' piezoelectric constants, 17% on 6 values (mark 20%); undoped wurtzites' static permittivity, 8% on 5 values (mark 15%); d33 in wurtzite alloys other than AlScN, 57% on 4 values (mark 30%), which misses; their gain in d33, 37% on 6 changes with doping (mark 50%); wurtzites' optical permittivity, 12% on 11 values (mark 10%) and 37% on 5 changes with doping (mark 50%), which misses.", "For GaN alone, the sizes were off by these amounts: static permittivity +0 to +1% (2 values); stiffness −2 to +5% (5 values); optical permittivity +1% (1 value).", "Most alloys' measured values are films' or resonators', and laboratories differ by up to about half, so that error may not all be the method's. Strained films, GaN's piezoelectric constants and hosts other than AlN, GaN and ZnO weren't checked against measurements.", "Against denser k-meshes, in three alloys, the semilocal permittivities, stiffnesses and e33 moved by 0.2% at most, and the shears' e by under 2%.", "In 8 polar cells VASP, along our DFT code's patterns of shifts, differed on average by 12.6% in the ions' part of ε33, 1.2% in e33 and 0.3% in C33.", "In 12 nitride alloys, the standard deviation between two or three quasi-random arrangements was 0 to 8% in e33, 1 to 12% in d33f and 0 to 5% in ε33."], "phases": {"wurtzite": {"static_permittivity_33": {"r²SCAN+rVV10": 11.29, "r²SCAN": 11.39, "PBEsol": 12.08, "LDA": 11.64, "HSE06": 11.1}, "static_permittivity_11": {"r²SCAN+rVV10": 10.06, "r²SCAN": 10.13, "PBEsol": 10.72, "LDA": 10.35, "HSE06": 9.82}, "optical_permittivity_33": {"r²SCAN+rVV10": 5.65, "r²SCAN": 5.63, "PBEsol": 6.19, "LDA": 6.05, "HSE06": 5.3}, "optical_permittivity_11": {"r²SCAN+rVV10": 5.49, "r²SCAN": 5.47, "PBEsol": 5.99, "LDA": 5.86, "HSE06": 5.16}, "e33_C_per_m2": {"r²SCAN+rVV10": 1.06, "r²SCAN": 0.99, "PBEsol": 1.04, "LDA": 1.12, "HSE06": 1.01}, "e31_C_per_m2": {"r²SCAN+rVV10": -0.41, "r²SCAN": -0.37, "PBEsol": -0.41, "LDA": -0.44, "HSE06": -0.38}, "e15_C_per_m2": {"r²SCAN+rVV10": -0.27, "r²SCAN": -0.24, "PBEsol": -0.26, "LDA": -0.29, "HSE06": -0.25}, "d33_pm_per_V": {"r²SCAN+rVV10": 4.8, "r²SCAN": 4.4, "PBEsol": 5.0, "LDA": 5.1, "HSE06": 4.5}, "d31_pm_per_V": {"r²SCAN+rVV10": -2.1, "r²SCAN": -1.9, "PBEsol": -2.2, "LDA": -2.2, "HSE06": -1.9}, "d15_pm_per_V": {"r²SCAN+rVV10": -3.3, "r²SCAN": -2.9, "PBEsol": -3.4, "LDA": -3.6, "HSE06": -2.9}, "d33f_pm_per_V": {"r²SCAN+rVV10": 3.41, "r²SCAN": 3.19, "PBEsol": 3.55, "LDA": 3.6, "HSE06": 3.26}, "e31f_C_per_m2": {"r²SCAN+rVV10": -0.76, "r²SCAN": -0.69, "PBEsol": -0.75, "LDA": -0.82, "HSE06": -0.71}, "thickness_coupling_kt2_percent": {"r²SCAN+rVV10": 3.5, "r²SCAN": 3.0, "PBEsol": 3.3, "LDA": 3.8, "HSE06": 3.3}, "C33_GPa": {"r²SCAN+rVV10": 312, "r²SCAN": 309, "PBEsol": 293, "LDA": 312, "HSE06": 310}, "C11_GPa": {"r²SCAN+rVV10": 309, "r²SCAN": 307, "PBEsol": 290, "LDA": 309, "HSE06": 311}, "C12_GPa": {"r²SCAN+rVV10": 128, "r²SCAN": 124, "PBEsol": 121, "LDA": 131, "HSE06": 125}, "C13_GPa": {"r²SCAN+rVV10": 103, "r²SCAN": 99, "PBEsol": 98, "LDA": 106, "HSE06": 100}, "C44_GPa": {"r²SCAN+rVV10": 83, "r²SCAN": 83, "PBEsol": 77, "LDA": 80, "HSE06": 86}, "sound_speed_along_c_km_per_s": {"r²SCAN+rVV10": 7.32, "r²SCAN": 7.3, "PBEsol": 7.11, "LDA": 7.25, "HSE06": 7.31}, "gap_eV": {"r²SCAN+rVV10": 2.18, "r²SCAN": 2.19, "PBEsol": 1.71, "LDA": 1.83, "HSE06": 3.04}, "lattice_constants_A": {"r²SCAN+rVV10": [3.232, 5.204], "r²SCAN": [3.239, 5.216], "PBEsol": [3.237, 5.215], "LDA": [3.207, 5.167], "HSE06": [3.24, 5.209]}, "what_explains_them_in_r²SCAN+rVV10": {"c_over_a": 1.61, "mean_u": 0.379, "least_and_most_buckling_of_a_column_A": [0.51, 0.71], "volume_per_cation_site_A3": 23.53, "density_g_per_cm3": 6.028, "by_element": {"Ga": {"coordination": 3.9, "bond_A": 1.948, "bader_charge_e": 1.65, "born_charge_11_33_e": [2.69, 2.79], "shift_against_N_pm_per_MV_per_cm": 0.27, "shift_against_N_pm_per_percent_of_strain": 0.85}, "Mg": {"coordination": 4.0, "bond_A": 2.049, "bader_charge_e": 1.7, "born_charge_11_33_e": [1.86, 2.07], "shift_against_N_pm_per_MV_per_cm": 0.27, "shift_against_N_pm_per_percent_of_strain": 1.42}, "Ta": {"coordination": 4.0, "bond_A": 1.945, "bader_charge_e": 2.5, "born_charge_11_33_e": [3.68, 4.07], "shift_against_N_pm_per_MV_per_cm": 0.19, "shift_against_N_pm_per_percent_of_strain": 1.36}, "N": {"coordination": 3.9, "bond_A": 1.964, "bader_charge_e": -1.73, "born_charge_11_33_e": [-2.63, -2.78]}}, "largest_shear_stress_that_the_held_shape_leaves_GPa": 0.3, "effective_polar_frequency_11_33_per_cm": [535, 507], "ions'_part_of_the_permittivity_33": {"linear": 5.64, "between fields of ±1 MV/cm": 5.64}, "with_the_ions_clamped": {"e33_C_per_m2": -0.81, "C33_GPa": 420}, "ions'_part_of_e33_C_per_m2": {"linear": 1.87, "between strains of ±0.5%": 1.87}}}}, "changes": {"from": "GaN, stress-free", "the wurtzite phase's static permittivity along c": {"r²SCAN+rVV10": 0.75, "r²SCAN": 0.76, "PBEsol": 0.89, "LDA": 0.94, "HSE06": 0.82, "methods_agree_on_the_sign": "yes"}, "the wurtzite phase's e33, in C/m²": {"r²SCAN+rVV10": 0.27, "r²SCAN": 0.26, "PBEsol": 0.29, "LDA": 0.31, "HSE06": 0.24, "methods_agree_on_the_sign": "yes"}, "the wurtzite phase's d33 with its plane clamped, in pm/V": {"r²SCAN+rVV10": 1.45, "r²SCAN": 1.37, "PBEsol": 1.59, "LDA": 1.62, "HSE06": 1.34, "methods_agree_on_the_sign": "yes"}, "the wurtzite phase's thickness coupling kt², in %": {"r²SCAN+rVV10": 1.9, "r²SCAN": 1.6, "PBEsol": 1.8, "LDA": 2.1, "HSE06": 1.7, "methods_agree_on_the_sign": "yes"}, "the wurtzite phase's C33, in GPa": {"r²SCAN+rVV10": -92, "r²SCAN": -90, "PBEsol": -89, "LDA": -97, "HSE06": -91, "methods_agree_on_the_sign": "yes"}}, "r²SCAN+rVV10_structure_of_the_wurtzite_phase": {"cell_A": [[9.695, 0.0, 0.0], [0.0, 11.195, 0.0], [0.0, 0.0, 10.407]], "fractional_positions": {"Ga": "0.0001 0.9999 0.9974; 0.1621 0.2499 0.9998; 0.9970 0.1653 0.2476; 0.1570 0.4115 0.2519; 0.9991 0.0011 0.5001; 0.1617 0.2519 0.4929; 0.9931 0.1665 0.7523; 0.1590 0.4184 0.7545; 0.9974 0.5000 0.0008; 0.0021 0.6609 0.2534; 0.1654 0.9239 0.2549; 0.9963 0.4952 0.5011; 0.1580 0.7547 0.4984; 0.9933 0.6627 0.7523; 0.1601 0.9219 0.7584; 0.3335 0.1690 0.2557; 0.5025 0.4077 0.2566; 0.5030 0.2488 0.4945; 0.3352 0.4926 0.9988; 0.5060 0.7540 0.9878; 0.5016 0.9313 0.2562; 0.5051 0.7551 0.4989; 0.5058 0.9199 0.7543; 0.8294 0.2462 0.9997; 0.6686 0.1647 0.2502; 0.6698 0.9998 0.5004; 0.8335 0.2502 0.4988; 0.6730 0.1649 0.7534; 0.8331 0.4154 0.7520; 0.6656 0.4978 0.9939; 0.8398 0.7520 0.9914; 0.8346 0.9241 0.2521; 0.6721 0.4917 0.5054; 0.8391 0.7536 0.5019; 0.6761 0.6637 0.7515; 0.8351 0.9180 0.7532", "Mg": "0.1588 0.7539 0.9972; 0.3323 0.0002 0.0001; 0.5044 0.2512 0.0004; 0.3325 0.9992 0.4937; 0.5047 0.4161 0.7528; 0.3312 0.4935 0.4977; 0.6689 0.0005 0.9981; 0.8365 0.4109 0.2482", "Ta": "0.3310 0.1669 0.7430; 0.3316 0.6673 0.2495; 0.3329 0.6674 0.7506; 0.6706 0.6683 0.2465", "N": "0.0007 0.9986 0.1881; 0.1661 0.2484 0.1876; 0.9983 0.1649 0.4373; 0.1562 0.4146 0.4362; 0.9988 0.0024 0.6874; 0.1612 0.2533 0.6869; 0.9992 0.1684 0.9383; 0.1650 0.4169 0.9414; 0.0062 0.5040 0.1860; 0.1682 0.7498 0.1988; 0.9985 0.6638 0.4410; 0.1564 0.9136 0.4397; 0.9990 0.4995 0.6900; 0.1641 0.7504 0.6900; 0.9936 0.6599 0.9355; 0.1595 0.9212 0.9376; 0.3327 0.0019 0.2009; 0.5004 0.2475 0.1982; 0.3309 0.1758 0.4437; 0.5094 0.4154 0.4414; 0.3330 0.9974 0.6957; 0.5012 0.2414 0.6859; 0.3253 0.1747 0.9246; 0.5002 0.4244 0.9468; 0.3316 0.4998 0.1956; 0.4997 0.7513 0.1869; 0.3336 0.6750 0.4353; 0.5098 0.9128 0.4403; 0.3226 0.5070 0.6962; 0.5037 0.7464 0.6866; 0.3378 0.6625 0.9371; 0.4998 0.9103 0.9344; 0.6680 0.9980 0.1961; 0.8329 0.2405 0.1859; 0.6692 0.1644 0.4410; 0.8336 0.4151 0.4441; 0.6695 0.9981 0.6880; 0.8341 0.2509 0.6872; 0.6728 0.1692 0.9326; 0.8333 0.4157 0.9416; 0.6597 0.5079 0.1895; 0.8382 0.7496 0.1889; 0.6697 0.6651 0.4341; 0.8350 0.9155 0.4397; 0.6754 0.5045 0.6894; 0.8346 0.7519 0.6874; 0.6708 0.6671 0.9415; 0.8410 0.9126 0.9370"}}, "run_times": ["one phase's search with PET-MAD, and its r²SCAN+rVV10 relaxations in our DFT code, 2 runs (96 atoms): 257 to 310 s each on 8 vCPUs (Intel Xeon).", "r²SCAN+rVV10 relaxations and responses to fields and strains, for 1 phase, in our DFT code (96 atoms): 5,391 s on 16 vCPUs (Intel Xeon).", "the phases relaxed again in r²SCAN, in our DFT code, with steps from PET-MAD (96 atoms): 92 s on 8 vCPUs (Intel Xeon).", "r²SCAN relaxations and responses to fields and strains, for 1 phase, in our DFT code (96 atoms): 4,491 s on 16 vCPUs (Intel Xeon).", "the phases relaxed again in PBEsol, in our DFT code, with steps from PET-MAD (96 atoms): 53 s on 8 vCPUs (Intel Xeon).", "PBEsol relaxations and responses to fields and strains, for 1 phase, in our DFT code (96 atoms): 1,791 s on 16 vCPUs (Intel Xeon).", "the phases relaxed again in LDA, in our DFT code, with steps from PET-MAD (96 atoms): 47 s on 8 vCPUs (AMD EPYC).", "LDA relaxations and responses to fields and strains, for 1 phase, in our DFT code (96 atoms): 1,304 s on 16 vCPUs (AMD EPYC).", "HSE06 relaxations and responses to fields and strains, for 1 phase, in our DFT code (96 atoms): 15,508 s on 16 vCPUs (Intel Xeon)."]}